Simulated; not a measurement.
{"formula": "C4H3KO4", "space_group": "Pbcm", "property": "orbital make-up of the electronic states", "method": {"name": "r²SCAN+rVV10, with Löwdin's projections of the states", "program": "our DFT code", "known_error": "In our tests on 61 crystals, our DFT code and VASP agreed within 0.05 eV on a centre and 1 point on a share nine times in ten, but another choice of orbitals often changes a share by 10 to 60% of itself, and typically moves a centre by 0.1 eV, or by 0.3 for an early metal's d and 0.7 for a metal's p."}, "notes": ["Our DFT code projects the states on free atoms' orbitals, made orthogonal by Löwdin's method, and our own script averages over energy, so counts and shares are approximate.", "A shell's centre is the mean energy of the middle 80% of its filled states, over all its element's atoms, and its marks are the means around their 10% and 90% points. Its count includes its share of the bonds, so a formally empty shell has one too.", "What a shell has below the lowest energy that is counted, as in the 2s bands of N, O and F, is left out, so its count can be short.", "Energies are from the valence-band top, and states are counted down to −12 eV, or −17 for K 3p. A shell may have gaps between its marks, so its centre is a mean and needn't be a level. Weight in a distant band can pull a mark far out, and the centre too.", "The shares of the highest filled and the lowest empty state are means over any states that are degenerate with them. Those within 0.3 eV can differ, since a flatter band nearby can outweigh that state.", "The rest of the states lies in shells that aren't named, such as most elements' outer s, or in no orbital, as between the atoms. Most metals' empty p shells aren't projected on, so their neighbours' counts and shares take in part of that weight.", "The remaining notes are on the crystal's structure and ground state.", "The gap in r²SCAN+rVV10 is typically 20 to 30% too narrow, by our tests."], "structure": {"cell": {"a": 4.429, "b": 7.643, "c": 15.886}, "sites": [["K", "4c", 0.2408, 0.25, 0], ["H", "4d", 0.0002, 0.7077, 0.25], ["H", "8e", 0.4145, 0.5697, 0.6765], ["C", "8e", 0.2177, 0.6027, 0.1474], ["C", "8e", 0.4155, 0.5088, 0.2079], ["O", "8e", 0.0079, 0.7058, 0.1746], ["O", "8e", 0.2643, 0.5802, 0.0711]], "relaxed_in": "r²SCAN+rVV10", "starting_structure": "a measured one from the Crystallography Open Database"}, "values": {"filled_shells": {"K 3p": {"electrons_per_atom": 6.0, "centre_eV": -10.62, "lower_mark_eV": -10.8, "upper_mark_eV": -10.5}, "H 1s": {"electrons_per_atom": 0.6, "centre_eV": -5.74, "lower_mark_eV": -9.6, "upper_mark_eV": -2.5}, "C 2p": {"electrons_per_atom": 2.4, "centre_eV": -4.75, "lower_mark_eV": -9.3, "upper_mark_eV": -0.6}, "O 2p": {"electrons_per_atom": 4.7, "centre_eV": -2.68, "lower_mark_eV": -7.2, "upper_mark_eV": -0.2}}, "shares_within_0.3_eV_of_the_valence_band_top_percent": {"O 2p": 91, "C 2p": 5, "H 1s": 1, "the rest": 3}, "shares_within_0.3_eV_of_the_conduction_band_bottom_percent": {"C 2p": 68, "O 2p": 28, "the rest": 3}, "shares_of_the_highest_filled_state_percent": {"O 2p": 98, "the rest": 2}, "shares_of_the_lowest_empty_state_percent": {"C 2p": 69, "O 2p": 26, "the rest": 5}}, "ground_state": {"method": "r²SCAN+rVV10", "program": "our DFT code", "energy_above_hull_meV_per_atom": 183, "magnetic_order": "none"}, "notes_on_the_results": {"notes": ["The highest energy at which K 3p holds most of the states is −10.38 eV, and the next band begins 1.30 eV above that."]}, "run_times": {"this_property": ["Our DFT code, r²SCAN+rVV10 single point with density of states (48 atoms, 72 k-points, 416-point k-mesh for the density of states): 75 s on 16 vCPUs (AMD EPYC)."]}}